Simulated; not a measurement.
{"reaction": "[TaO(OH)₄(H₂O)]⁻ + H₃PO₄ ⇌ [Ta(HPO₄)(OH)₄(H₂O)]⁻ + H₂O", "what": "Exchange of hydroxide, oxide or water for H₃PO₄, to give Ta(V) with 1 × phosphate, at a net charge of −1", "ligand": {"name": "phosphate", "as_a_neutral_molecule": "H₃PO₄", "SMILES_without_its_movable_protons,_and_with_its_donors_numbered": "[O-:1]P([O-:2])([O-:3])=[O:4]"}, "about": "An equilibrium in water at 25 °C and infinite dilution, of the sort that decides what wet etches, cleans and polishes dissolve and keep in solution. A complex here has one central atom, and is given in its lowest form found, with whatever number of bound waters that has. Ions and ligands are crossed to fill series, so many of these species would really precipitate, polymerise or react further, or form too slowly to be seen, and none of that is considered.", "series": ["Exchange of hydroxide, oxide or water for H₃PO₄, to give M(V) with 1 × phosphate, at a net charge of −1", "Exchange of hydroxide, oxide or water for L, with a charge of 0, to give Ta(V) with 1 × L, at a net charge of −1", "Exchange of hydroxide, oxide or water for H₃PO₄, to give Ta(V) with n × phosphate, at a net charge of −1", "Exchange of hydroxide, oxide or water for H₃PO₄, to give Ta(V) with 1 × phosphate, at a net charge of q"], "method": {"solvent": "There are two models of the water, both inside a continuum. The fuller one gives each solute 12 explicit outer waters, beyond any that are bound to its centre. The other has no outer waters. The continuum has no hydrogen bonds, and hydrates small or highly charged ions too weakly, so without outer waters a reaction that neutralises charge is often too favourable by many powers of ten.", "structures": "The learned potential OrbMol-v2, with a cheap continuum and corrections from DFT, searched the number of bound waters, the donors, the protons' places, the shape and the conformation. The lowest forms were then relaxed in B3LYP-D4 by PySCF, in C-PCM water with SMD's radii, with def2-SVP on H to F, def2-TZVP on heavier atoms (less the main groups' f functions), and diffuse functions on N, chalcogens and halogens. They were ranked by their free energy in ωB97M-V, the main method, less 8 kJ/mol for each bound water, which is our estimate of its gain from outer waters. The lowest was given outer waters, as were any close second and any likely form with one or two more bound waters, which may last only among outer ones. The lowest of those was then taken, by that method and the potential's vibrations, or by DFT's own where those were in doubt. It's used in every method. The model with no outer waters uses the form from which that cluster was begun, which needn't be its own lowest. Except under its clusters, a species is described below as it is with no outer waters.", "outer_waters": "The learned potential searched about 250 arrangements of the outer waters on that form, and B3LYP-D4 relaxed the whole of the likeliest cluster in which the solute keeps its protons and ligands. Its vibrations are from one-sided differences of DFT's forces, less the potential's estimate of their anharmonic error. A solute X has the chemical potential of X(H₂O)₁₂, less that of (H₂O)₁₂ at a twelfth of the liquid's concentration. One minimum so stands for the liquid's many arrangements. Bound waters may come off as it relaxes, which leaves more than 12 outer ones, and those further ones are subtracted at water's own chemical potential. The solute's conformation isn't searched again among the waters, so it may keep an inner hydrogen bond that they would really open. A free ligand, or an ion with only water's ligands, usually has the mean of two or three independent searches. Any CCSD(T) value with outer waters is ωB97M-V's, plus what CCSD(T) changes in the reaction without them, in which each proton is for this counted as H₃O⁺ less H₂O. There is none if a species has another form among the waters.", "free_energies": "All methods share the terms for nuclear motion: a rigid rotor with B3LYP-D4's unscaled harmonic vibrations, from differences of its forces, with Grimme's free-rotor entropy for modes under about 100 cm⁻¹. Small imaginary wavenumbers, which waters' nearly free turns often give, count as real. The terms include the spin's multiplicity and the symmetry number, which for a complex and its clusters is that of its donors on the nearest ideal polyhedron, halved if it's chiral and its ligand isn't. A linear complex has the whole molecule's, if that is larger. Other forms, conformers and orbital degeneracy aren't counted. Solutes are at 1 mol/L, and water is the pure liquid.", "stand_ins": "So it searched again, with a closed-shell element standing in for the centre, for the forms and outer waters of [TaO(OH)₄(H₂O)]⁻, and for the forms and outer waters of [Ta(HPO₄)(OH)₄(H₂O)]⁻. DFT relaxed both results with the real element, and the second was taken if it was clearly lower or a new form.", "energies": "Final energies are single points by PySCF, in the def2-TZVPD basis with density fitting, in SMD's continuum of water at 25 °C, with SMD18's radii for Br and I and at least 2 Å for each metal. Elements past Kr have def2's scalar-relativistic core potentials, and there is no other relativity, no spin–orbit coupling and no counterpoise correction. The second continuum is C-PCM, with 1.2 times the van der Waals radii (1.32 Å for H, and at least 2.4 Å for metals) and no surface tensions. The values in a vacuum are on the same structures. There most ions with two or more negative charges don't bind their last electrons, which only the basis holds in. CCSD(T) is a composite estimate of its basis limit in a vacuum, with ωB97M-V's solvation energy added: Hartree–Fock in quadruple zeta, MP2's correlation extrapolated from triple and quadruple zeta (both by PySCF), and Psi4's DLPNO-CCSD(T) less its local MP2 in triple zeta, with its normal cut-offs, but for a tight one on pairs and looser ones on triples. The bases are jun-cc-pV(n+d)Z for H, B to F and Al to Cl, cc-pwCVnZ for the d block, and aug-cc-pwCVnZ less its highest diffuse shell for the heavier p block, with core potentials from Cu on. The d block's outer cores and the heavier p block's d shells are correlated, and other cores are frozen. On 14 small reactions of ours, the local approximation was 0.014 eV (0.6% of their mean size) from canonical CCSD(T) on average, and at most 0.04 eV (3%), and bound every complex a little too weakly. The local approximation can err more for a metal's oxo ions than for other species. On seven such reactions it was within 0.04 eV of canonical CCSD(T) for four, and off by 1.0, 2.2 and 2.3 powers of ten for the rest, the last being for HMnO₄'s pKa with no outer waters, which it puts at −2.0 against the canonical −4.3 (about 50% off).", "water": "With outer waters, a water molecule's chemical potential is the step from (H₂O)₁₂ to (H₂O)₁₃, by the means of about 16 searches of each. Without them, it's that of one molecule in the continuum, at 55.34 mol/L.", "properties": "Charges, spins and Wiberg's bond orders are of ωB97M-V's orbitals in SMD, in intrinsic atomic orbitals that are built on the free atoms' Hartree–Fock orbitals. The frontier levels are that calculation's too, where the lowest empty one is often a diffuse state, and the dipole is about the centre of mass.", "tests": "Of 464 species that were searched again with twice the starts, 13 came out over 14 kJ/mol lower with outer waters, which is 2.5 powers of ten in a constant, and 13 as much higher. The largest fall was 25 kJ/mol. Of 925 searches of outer waters on ions that had several, 1 ended over 25 kJ/mol above their middle one, or the lower of two. Such a stray is left out, but wouldn't be noticed in a complex with a ligand, which nearly always has only one. In 189 reactions with no outer waters, ωB97M-V/def2-QZVPPD was 2.9 kJ/mol from the main method on average (4.2% of their free energies' mean size). In 189 reactions with no outer waters, ωB97M-V by Psi4 was 0.9 kJ/mol from the main method on average (1.3% of their free energies' mean size).", "runs": "The runs below include those on rival forms, whose warnings needn't apply to the forms that are used."}, "results": [{"model": "with 12 outer waters", "equation": "[TaO(OH)₄(H₂O)]⁻ + H₃PO₄ ⇌ [Ta(HPO₄)(OH)₄(H₂O)]⁻ + H₂O", "known_error": "We found too few measured constants of this sort to check it. As a rough guide, this is the check of our binding constants. Against 553 binding constants that were measured, or follow from measured constants, ωB97M-V's values with 12 outer waters were 2.5 powers of ten off on average (50% of their mean size), with a mean error of +1.8.", "scatter": "Independent searches of one solute's outer waters scatter by about 6 kJ/mol, which here is a standard deviation of about 1.4 in the value.", "log₁₀ K of exchange": {"ωB97M-V": 6.2, "PBE0-D3(BJ)": 6.1, "r²SCAN-D4": 4.7}}, {"model": "with no outer waters", "equation": "[TaO(OH)₄(H₂O)]⁻ + H₃PO₄ ⇌ [Ta(HPO₄)(OH)₄(H₂O)]⁻ + H₂O", "known_error": "We found too few measured constants of this sort to check it. As a rough guide, this is the check of our binding constants. Against 553 binding constants that were measured, or follow from measured constants, ωB97M-V's values with no outer waters were 9.3 powers of ten off on average (185% of their mean size), with a mean error of +9.3.", "log₁₀ K of exchange": {"ωB97M-V": 12.7, "PBE0-D3(BJ)": 13.6, "r²SCAN-D4": 13.7, "LC-ωPBE-D3(BJ)": 13.9}, "in_another_continuum": {"ωB97M-V in C-PCM": 14.0}}], "free_energy's_parts_kJ_per_mol": {"ωB97M-V energy in a vacuum": -158.7, "ωB97M-V SMD solvation": 60.3, "B3LYP-D4 nuclear motion, with spin and symmetry": 26.0, "total with no outer waters": -72.4, "ωB97M-V change to the model with outer waters": 37.0, "total with 12 outer waters": -35.3}, "species": [{"species": "[TaO(OH)₄(H₂O)]⁻", "spin": "singlet", "coordination_number": 6, "shape": "distorted octahedral", "opposite_each_other": ["H₂O and O", "OH and OH", "OH and OH"], "bonds_to_the_centre": [{"donor": "O", "B3LYP-D4_lengths_Å": [1.787], "ωB97M-V_bond_orders": [1.6]}, {"donor": "OH", "B3LYP-D4_lengths_Å": [1.994, 2.007, 2.034, 2.035], "ωB97M-V_bond_orders": [0.76, 0.73, 0.65, 0.65]}, {"donor": "H₂O", "B3LYP-D4_lengths_Å": [2.523], "ωB97M-V_bond_orders": [0.16]}], "ωB97M-V_charges_e": {"Ta": 1.88, "H₂O": 0.1, "OH, on average": -0.53, "O": -0.88}, "most_positive_proton": {"on": "O", "ωB97M-V_charge_e": 0.424, "B3LYP-D4_bond_length_Å": 0.97}, "ωB97M-V_levels_eV": {"highest filled": -10.027, "lowest empty": 0.773}, "ωB97M-V_dipole_D": 13.28, "ωB97M-V_SMD_solvation_energy_kJ_per_mol": -378.6, "CCSD_T1_diagnostic": 0.0188, "B3LYP-D4_zero_point_energy_kJ_per_mol": 201.5, "symmetry_number": 4, "searched": {"relaxations by the learned potential": 528, "constitutions ranked by DFT": 20, "forms that DFT began to relax": 14}, "other_forms": [{"form": "[Ta(OH)₆]⁻", "spin": "singlet", "shape": "octahedral", "donors": {"OH": 6}, "free_energy_above_it_with_no_outer_waters_kJ_per_mol": {"ωB97M-V": -2.2, "PBE0-D3(BJ)": 0.2, "r²SCAN-D4": -2.7, "LC-ωPBE-D3(BJ)": -3.8}}, {"form": "[TaO(OH)₄]⁻", "spin": "singlet", "shape": "trigonal bipyramidal", "donors": {"OH": 4, "O": 1}, "free_energy_above_it_with_no_outer_waters_kJ_per_mol": {"ωB97M-V": -0.4, "PBE0-D3(BJ)": -6.9, "r²SCAN-D4": -1.3, "LC-ωPBE-D3(BJ)": -3.8}}], "forms_compared_with_outer_waters": {"about": "Each is from its own search, and as DFT left it. Their free energies are by ωB97M-V and the learned potential's vibrations, and are unsure by about 10 kJ/mol. ", "forms": [{"form": "[TaO(OH)₄(H₂O)]⁻", "spin": "singlet", "shape": "octahedral", "donors": {"H₂O": 1, "OH": 4, "O": 1}, "free_energy_kJ_per_mol": 0}, {"form": "[Ta(OH)₆]⁻", "spin": "singlet", "shape": "octahedral", "donors": {"OH": 6}, "free_energy_kJ_per_mol": 18}]}, "its_clusters_with_outer_waters": [{"hydrogen_bonds_given_to_the_outer_waters": 6, "hydrogen_bonds_taken_from_them": 7, "ωB97M-V_charge_on_them_e": -0.27, "B3LYP-D4_bonds_to_the_centre_Å": {"O": [1.789], "OH": [1.971, 2.011, 2.039, 2.081], "H₂O": [2.426]}, "ωB97M-V_chemical_potential_less_that_with_no_outer_waters_kJ_per_mol": -10.8}, {"hydrogen_bonds_given_to_the_outer_waters": 4, "hydrogen_bonds_taken_from_them": 7, "ωB97M-V_charge_on_them_e": -0.29, "B3LYP-D4_bonds_to_the_centre_Å": {"O": [1.802], "OH": [1.969, 2.004, 2.025, 2.089], "H₂O": [2.365]}, "ωB97M-V_chemical_potential_less_that_with_no_outer_waters_kJ_per_mol": -11.0}]}, {"species": "H₃PO₄", "spin": "singlet", "the_ligands'_movable_protons_are_on": {"phosphoryl O": 3}, "most_positive_proton": {"on": "O", "ωB97M-V_charge_e": 0.447, "B3LYP-D4_bond_length_Å": 0.974}, "ωB97M-V_most_negative_donor's_charge_e": -1.07, "ωB97M-V_levels_eV": {"highest filled": -11.411, "lowest empty": 0.732}, "ωB97M-V_dipole_D": 5.22, "ωB97M-V_SMD_solvation_energy_kJ_per_mol": -77.8, "CCSD_T1_diagnostic": 0.0125, "B3LYP-D4_zero_point_energy_kJ_per_mol": 125.3, "symmetry_number": 1, "searched": {"relaxations by the learned potential": 176, "constitutions ranked by DFT": 1, "forms that DFT began to relax": 5}, "its_clusters_with_outer_waters": [{"hydrogen_bonds_given_to_the_outer_waters": 3, "hydrogen_bonds_taken_from_them": 3, "ωB97M-V_charge_on_them_e": 0.23, "ωB97M-V_chemical_potential_less_that_with_no_outer_waters_kJ_per_mol": -22.8}, {"hydrogen_bonds_given_to_the_outer_waters": 3, "hydrogen_bonds_taken_from_them": 5, "ωB97M-V_charge_on_them_e": 0.2, "ωB97M-V_chemical_potential_less_that_with_no_outer_waters_kJ_per_mol": -31.6}, {"hydrogen_bonds_given_to_the_outer_waters": 3, "hydrogen_bonds_taken_from_them": 4, "ωB97M-V_charge_on_them_e": 0.23, "ωB97M-V_chemical_potential_less_that_with_no_outer_waters_kJ_per_mol": -32.0}]}, {"species": "[Ta(HPO₄)(OH)₄(H₂O)]⁻", "spin": "singlet", "coordination_number": 6, "shape": "octahedral", "opposite_each_other": ["H₂O and OH", "OH and OH", "OH and phosphoryl O of HPO₄"], "bonds_to_the_centre": [{"donor": "phosphoryl O of HPO₄", "B3LYP-D4_lengths_Å": [2.006], "ωB97M-V_bond_orders": [0.68]}, {"donor": "OH", "B3LYP-D4_lengths_Å": [1.925, 1.929, 1.953, 2.007], "ωB97M-V_bond_orders": [0.93, 0.93, 0.85, 0.72]}, {"donor": "H₂O", "B3LYP-D4_lengths_Å": [2.27], "ωB97M-V_bond_orders": [0.31]}], "ωB97M-V_charges_e": {"Ta": 1.99, "HPO₄": -1.48, "OH, on average": -0.4, "H₂O": 0.08}, "the_ligands'_movable_protons_are_on": {"phosphoryl O": 1}, "most_positive_proton": {"on": "O", "ωB97M-V_charge_e": 0.427, "B3LYP-D4_bond_length_Å": 0.97}, "ωB97M-V_levels_eV": {"highest filled": -10.047, "lowest empty": 0.748}, "ωB97M-V_dipole_D": 18.66, "ωB97M-V_SMD_solvation_energy_kJ_per_mol": -365.2, "CCSD_T1_diagnostic": 0.0175, "B3LYP-D4_zero_point_energy_kJ_per_mol": 271.1, "symmetry_number": 1, "searched": {"relaxations by the learned potential": 1320, "constitutions ranked by DFT": 135, "forms that DFT began to relax": 27}, "other_forms": [{"form": "[Ta(H₂PO₄)(OH)₅]⁻", "spin": "singlet", "shape": "octahedral", "donors": {"phosphoryl O of H₂PO₄": 1, "OH": 5}, "the_ligands'_movable_protons_are_on": {"phosphoryl O": 2}, "free_energy_above_it_with_no_outer_waters_kJ_per_mol": {"ωB97M-V": 2.6, "PBE0-D3(BJ)": 4.5, "r²SCAN-D4": 4.6, "LC-ωPBE-D3(BJ)": 3.4}}, {"form": "[Ta(HPO₄)(OH)₄]⁻", "spin": "singlet", "shape": "octahedral", "donors": {"phosphoryl O of HPO₄": 2, "OH": 4}, "the_ligands'_movable_protons_are_on": {"phosphoryl O": 1}, "free_energy_above_it_with_no_outer_waters_kJ_per_mol": {"ωB97M-V": -0.9, "PBE0-D3(BJ)": 1.7, "r²SCAN-D4": 5.0, "LC-ωPBE-D3(BJ)": -1.4}}], "B3LYP-D4_harmonic_wavenumbers_cm⁻¹": "50 68 106 123 141 156 170 179 197 204 225 236 252 272 292 304 310 333 355 388 402 425 463 492 498 512 535 569 604 634 666 676 722 822 868 904 1023 1034 1167 1250 1603 2797 3207 3794 3806 3819 3828 3844", "B3LYP-D4_atoms_Å": "Ta 0.000 0.000 0.000; O -0.478 1.885 0.495; P -1.551 2.966 0.045; O -1.478 4.201 0.881; O -1.410 3.137 -1.458; O -2.948 2.225 0.367; O 0.236 -0.641 1.800; O 1.876 0.365 -0.260; O -0.219 0.930 -2.059; O -1.994 -0.214 -0.089; O 0.117 -1.679 -0.992; H -0.625 -2.130 -1.417; H 2.453 0.614 -0.994; H -2.438 -0.875 -0.638; H -0.487 -0.875 2.401; H -2.842 1.251 0.178; H -0.716 0.391 -2.695; H -0.705 1.823 -1.983", "forms_compared_with_outer_waters": {"about": "Each is from its own search, and as DFT left it. Their free energies are by ωB97M-V and the learned potential's vibrations, and are unsure by about 10 kJ/mol. ", "forms": [{"form": "[Ta(HPO₄)(OH)₄(H₂O)]⁻", "spin": "singlet", "shape": "octahedral", "donors": {"phosphoryl O of HPO₄": 1, "OH": 4, "H₂O": 1}, "the_ligands'_movable_protons_are_on": {"phosphoryl O": 1}, "free_energy_kJ_per_mol": 0}, {"form": "[Ta(H₂PO₄)(OH)₅]⁻", "spin": "singlet", "shape": "octahedral", "donors": {"phosphoryl O of H₂PO₄": 1, "OH": 5}, "the_ligands'_movable_protons_are_on": {"phosphoryl O": 2}, "free_energy_kJ_per_mol": 1}]}, "its_clusters_with_outer_waters": [{"hydrogen_bonds_given_to_the_outer_waters": 4, "hydrogen_bonds_taken_from_them": 8, "ωB97M-V_charge_on_them_e": -0.21, "B3LYP-D4_bonds_to_the_centre_Å": {"phosphoryl O of HPO₄": [2.032], "OH": [1.873, 1.926, 1.986, 2.026], "H₂O": [2.307]}, "ωB97M-V_chemical_potential_less_that_with_no_outer_waters_kJ_per_mol": -11.7}], "the_first_cluster's_B3LYP-D4_atoms_Å": "Ta 0.000 0.000 0.000; O -0.854 1.810 -0.351; P -1.890 2.380 -1.382; O -2.288 3.793 -1.063; O -1.327 2.154 -2.781; O -3.185 1.455 -1.178; O -0.400 -0.021 1.830; O 1.786 0.714 0.094; O 0.367 0.168 -2.272; O -1.747 -0.772 -0.675; O 0.738 -1.829 -0.239; H 0.147 -2.547 -0.508; H 2.408 0.802 -0.678; H -1.747 -1.302 -1.497; H -1.232 -0.098 2.395; H -2.884 0.519 -1.025; H -0.040 -0.608 -2.739; H -0.156 0.950 -2.609; O -4.055 4.216 0.990; H -4.621 3.430 1.009; H -3.420 4.042 0.254; O 3.286 -2.624 0.096; H 3.309 -3.575 0.278; H 2.327 -2.393 -0.034; O -3.634 5.247 -2.952; H -3.190 4.724 -2.239; H -4.559 4.959 -2.933; O -2.637 -0.253 3.152; H -3.124 -0.777 2.462; H -2.573 -0.836 3.924; O -3.019 1.996 -6.523; H -2.375 1.910 -7.242; H -2.678 2.739 -5.959; O -2.717 0.303 -4.314; H -2.815 0.748 -5.185; H -2.263 0.976 -3.754; O -2.027 3.866 -4.800; H -1.708 3.253 -4.094; H -2.673 4.427 -4.315; O -1.259 -1.714 -3.309; H -1.084 -2.487 -3.865; H -1.812 -1.089 -3.847; O -3.738 -1.534 1.030; H -3.738 -2.500 1.108; H -3.009 -1.325 0.393; O 4.644 -1.547 -2.015; H 4.575 -2.138 -2.781; H 4.175 -2.019 -1.282; O 3.578 -0.494 1.936; H 2.940 0.035 1.414; H 3.611 -1.332 1.429; O 3.151 0.754 -2.226; H 3.687 -0.077 -2.215; H 2.272 0.489 -2.560"}], "run_times": ["a search by a learned potential (OrbMol-v2, with a cheap continuum), with single points by B3LYP-D4 in C-PCM water in PySCF, 3 runs (3 to 13 atoms): 18 to 87 s each on 8 vCPUs (AMD EPYC).", "relaxation of the likeliest forms by B3LYP-D4 in C-PCM water, in PySCF, 9 runs (12 to 18 atoms): 68 to 1,176 s each on 8 vCPUs (AMD EPYC, Intel Xeon).", "a search by a learned potential (OrbMol-v2, with a cheap continuum), with single points and forces by B3LYP-D4 in C-PCM water in PySCF (16 atoms): 181 s on 8 vCPUs (Intel Xeon).", "a search by a learned potential (OrbMol-v2, with a cheap continuum and a closed-shell stand-in for the centre), with single points by B3LYP-D4 in C-PCM water in PySCF (13 atoms): 87 s on 8 vCPUs (AMD EPYC).", "a search by a learned potential (OrbMol-v2, with a cheap continuum and a closed-shell stand-in for the centre), with single points and forces by B3LYP-D4 in C-PCM water in PySCF (16 atoms): 122 s on 8 vCPUs (AMD EPYC).", "relaxation of the likeliest forms by B3LYP-D4 in C-PCM water, in PySCF, 3 runs (3 to 8 atoms): 17 to 136 s each on 4 vCPUs (AMD EPYC).", "vibrations by B3LYP-D4 in C-PCM water, in PySCF, 3 runs (3 to 10 atoms): 5 to 181 s each on 4 vCPUs (AMD EPYC, Intel Xeon).", "def2-TZVPD single points in PySCF, in four functionals in SMD water, and in ωB97M-V also in C-PCM and a vacuum, 25 runs (3 to 18 atoms): 11 to 653 s each on 4 vCPUs (AMD EPYC, Intel Xeon).", "vibrations by B3LYP-D4 in C-PCM water, in PySCF, 5 runs (13 to 18 atoms): 173 to 427 s each on 16 vCPUs (AMD EPYC, Intel Xeon).", "a search for forms with more bound waters by a learned potential (OrbMol-v2, with a cheap continuum), with single points by B3LYP-D4 in C-PCM water in PySCF, 2 runs (16 to 21 atoms): 44 to 54 s each on 8 vCPUs (AMD EPYC).", "a search of outer waters by a learned potential (OrbMol-v2, with a cheap continuum), 9 runs (44 to 54 atoms): 655 to 1,084 s each on 32 vCPUs (AMD EPYC, Intel Xeon).", "relaxation with outer waters by B3LYP-D4 in C-PCM water, in PySCF, 15 runs (44 to 54 atoms): 492 to 1,711 s each on 16 vCPUs (AMD EPYC, Intel Xeon).", "a search of outer waters by a learned potential (OrbMol-v2, with a cheap continuum), with a closed-shell stand-in for the centre, 6 runs (49 to 54 atoms): 834 to 1,327 s each on 32 vCPUs (AMD EPYC, Intel Xeon).", "def2-TZVPD single points in PySCF, in three functionals in SMD water, 7 runs (44 to 49 atoms): 518 to 1,106 s each on 16 vCPUs (AMD EPYC, Intel Xeon).", "vibrations with outer waters by B3LYP-D4 in C-PCM water, in PySCF, 10 runs (44 to 54 atoms): 1,273 to 2,309 s each on 32 vCPUs (AMD EPYC, Intel Xeon).", "a search by a learned potential (OrbMol-v2, with a cheap continuum), with single points by B3LYP-D4 in C-PCM water in PySCF (21 atoms): 348 s on 16 vCPUs (AMD EPYC).", "a search by a learned potential (OrbMol-v2, with a cheap continuum), with single points and forces by B3LYP-D4 in C-PCM water in PySCF, 2 runs (18 to 21 atoms): 337 to 483 s each on 16 vCPUs (AMD EPYC, Intel Xeon).", "a search by a learned potential (OrbMol-v2, with a cheap continuum and a closed-shell stand-in for the centre), with single points by B3LYP-D4 in C-PCM water in PySCF (21 atoms): 235 s on 16 vCPUs (AMD EPYC).", "a search by a learned potential (OrbMol-v2, with a cheap continuum and a closed-shell stand-in for the centre), with single points and forces by B3LYP-D4 in C-PCM water in PySCF, 2 runs (18 to 21 atoms): 283 to 292 s each on 16 vCPUs (AMD EPYC).", "def2-TZVPD single points in PySCF, in three functionals in SMD water, 2 runs (54 atoms): 734 to 863 s each on 32 vCPUs (AMD EPYC)."]}